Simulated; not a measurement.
{"formula": "Ba2IrAgC", "space_group": "P4/mmm", "property": "electric field gradients and quadrupole couplings", "method": {"name": "r²SCAN", "program": "dft", "known_error": "These runs use's own PAW data, which differ from the ground state's."}, "notes": ["The gradients are for atoms at rest. Vzz is the tensor's principal value of largest size. A coupling is the size of eQVzz/h, for the isotope's tabulated quadrupole moment Q (Stone, IAEA, INDC(NDS)-0833, 2021).", "Spin–orbit coupling is left out, which can move the gradients at and beside Ir. In our tests it moved some heavy elements' by next to nothing, and Bi's in Bi₂Se₃ by over half."], "caution": "Some of these results are doubtful; see the notes after them.", "structure": {"cell": {"a": 5.874, "c": 3.864}, "sites": [["Ba", "2e", 0, 0.5, 0.5], ["Ir", "1a", 0, 0, 0], ["Ag", "1c", 0.5, 0.5, 0], ["C", "1b", 0, 0, 0.5]], "relaxed_in": "r²SCAN", "starting_structure": "a calculated one from the Alexandria database"}, "values": {"sites": {"Ba": {"Vzz_1e21_V_per_m2": -25.3, "asymmetry": 0.1, "isotope": "137Ba", "quadrupole_coupling_size_MHz": 144, "highest_NQR_line_MHz": 72.3}, "Ir": {"Vzz_1e21_V_per_m2": -91.3, "asymmetry": 0.0, "Vzz_axis": "along c (towards a neighbouring C)", "isotope": "191Ir", "quadrupole_coupling_size_MHz": 1802, "highest_NQR_line_MHz": 901}, "Ag": {"Vzz_1e21_V_per_m2": -2.13, "asymmetry": 0.0}, "C": {"Vzz_1e21_V_per_m2": -5.61, "asymmetry": 0.0}}}, "ground_state": {"method": "r²SCAN", "program": "dft", "energy_above_hull_meV_per_atom": 34, "magnetic_order": "none"}, "notes_on_the_results": {"notes": ["By Löwdin's projections in the DFT code, Ir's d orbitals hold 7.82 electrons, and dxy + dx²−y² − (dxz + dyz)/2 − dz² is +0.75, with z along the axis of Vzz. These counts move charge from anions to cations, so they compare only between sites with like neighbours, and to about 0.03 electron. A positive imbalance makes Vzz more positive, but uneven p orbitals, which aren't counted, often outweigh it.", "The gradient at Ir is less sure than the known error says.", "At Ba, Ag and C, a coarser mesh of k-points may change the gradient by up to a quarter, or by 0.04 × 10²¹ V/m² where it is small."]}, "run_times": {"this_property": ["r²SCAN single point with electric field gradients (5 atoms, 2,940 k-points): 24 s on 4 vCPUs (Intel Xeon).", "r²SCAN single point with electric field gradients on a coarser k-mesh as a check (5 atoms, 1,408 k-points): 24 s on 4 vCPUs (Intel Xeon).", "r²SCAN single point (5 atoms, 648 k-points): 40 s on 4 vCPUs (Intel Xeon).", "Together these used 5.9 vCPU-minutes."]}}